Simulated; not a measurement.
{"formula": "LiPbVO4", "space_group": "P2_1/m", "property": "one free layer's structure and bands, and the energy to peel it off the crystal", "method": {"name": "r²SCAN+rVV10, with HSE06 for the gap that is marked so", "program": "dft", "known_error": "In our tests its exfoliation energies lay within the wide scatter of measurements for three crystals and 35% under the one measurement for a fourth, the gaps of 11 monolayers were on average a fifth narrower than tunnelling spectra give on a substrate (which itself narrows them), and the ionisation energies of three dichalcogenides were within 0.15 eV of the usual values on a substrate, so that with the narrow gaps their affinities came out 0.4 to 0.6 eV too large, while wide-gap BN's ionisation energy was 1.5 eV too small. Those tests were all without HSE06."}, "notes": ["Here k is in the reciprocal vectors of the layer's cell.", "The layer's other figures leave out spin–orbit coupling.", "The layer was relaxed with about 14 Å of vacuum between its images, keeping its symmetry, and wasn't tested for distortions or unstable vibrations. Its cell is converged to about 0.3% by its stress, with any steps made between relaxations in fixed cells.", "The space group and the ground state are the bulk crystal's, as are the sizes of the errors in the later notes, though their warnings about the method hold for the layer too.", "The remaining notes are on the crystal's structure and ground state.", "In a chromate or an alkali metal's vanadate, the gap in r²SCAN+rVV10 can be too wide, as four were by 15 to 23% in our tests.", "With spin–orbit coupling a gap in r²SCAN+rVV10 is usually too narrow, so it needn't be nearer the real one than the gap without."], "caution": "Some of these results are doubtful; see the notes after them.", "values": {"exfoliation_energy_meV_per_Å2": 39.9, "exfoliation_energy_meV_per_atom": 81, "exfoliation_energy_without_relaxing_the_layer_meV_per_Å2": 57.5, "layer_band_gap_eV": 3.83, "layer_gap_is_direct": false, "layer_least_direct_gap_eV": 3.98, "layer_valence_top_at": "a point near k = (0.5, 0.33)", "layer_conduction_bottom_at": "Γ", "layer_band_gap_hse06_eV": 4.83, "layer_band_gap_with_spin_orbit_eV": 3.7, "layer_ionisation_energy_eV": 6.01, "layer_electron_affinity_eV": 2.18, "layer_magnetic_order": "none", "layer_thickness_between_outermost_nuclei_Å": 5.07, "layer_strain_when_freed_percent": {"least": 0.0, "greatest": 0.7}, "layer_spacing_in_the_crystal_Å": 6.77, "shortest_contact_between_layers_Å": 2.75}, "structure": {"free_layer": {"layer_group_in_its_standard_setting": "p2_1/m11", "cell": {"a": 5.001, "b": 5.752, "gamma": 90.0}, "columns": ["element", "x", "y", "height_Å"], "atoms": [["Li", 0.8641, 0.75, -0.67], ["Li", 0.1359, 0.25, 0.67], ["Pb", 0.3903, 0.75, -2.536], ["Pb", 0.6097, 0.25, 2.536], ["V", 0.6312, 0.25, -1.147], ["V", 0.3688, 0.75, 1.147], ["O", 0.7233, 0.5068, -1.947], ["O", 0.7233, 0.9932, -1.947], ["O", 0.3027, 0.25, -1.069], ["O", 0.2383, 0.75, -0.46], ["O", 0.7617, 0.25, 0.46], ["O", 0.6973, 0.75, 1.069], ["O", 0.2767, 0.0067, 1.947], ["O", 0.2767, 0.4932, 1.947]], "relaxed_in": "r²SCAN+rVV10"}, "bulk_crystal": {"cell": {"a": 5.002, "b": 5.712, "c": 7.009, "beta": 105.11}, "sites": [["Li", "2e", 0.1617, 0.25, 0.1017], ["Pb", "2e", 0.7396, 0.25, 0.4062], ["V", "2e", 0.5651, 0.25, 0.8401], ["O", "2e", 0.235, 0.25, 0.8406], ["O", "2e", 0.7734, 0.25, 0.074], ["O", "4f", 0.3714, 0.5002, 0.2877]], "relaxed_in": "r²SCAN+rVV10", "starting_structure": "a calculated one from the Alexandria database"}}, "ground_state": {"method": "r²SCAN+rVV10", "program": "dft", "energy_above_hull_meV_per_atom": 46, "magnetic_order": "none"}, "notes_on_the_results": {"notes": ["Where the edges lie is less sure than the gap, since other valleys may come close.", "In HSE06, by the DFT code, at the same positions and without spin–orbit coupling, the layer's gap is 4.83 eV, indirect by 0.19 eV. The crystal's gap in HSE06 is 4.35 eV.", "In the DFT code's r²SCAN+rVV10, the layer's gap is 3.70 eV with spin–orbit coupling and 3.83 eV without.", "The shortest contact between the crystal's layers is Pb–O, which may be partly a chemical bond, unlike those in the van der Waals crystals of our tests.", "The longer bonds between the layers would make the crystal count as three-dimensional if all were about 0.1 Å shorter, so calling it layered says little about how firmly the layers hold."]}, "run_times": {"this_property": ["r²SCAN+rVV10 single point, 8 runs (14 atoms): from 13 s (80 k-points) to 20 s (20 k-points, cell with vacuum) on 4 vCPUs (Intel Xeon), summing to 2.1 min.", "r²SCAN+rVV10 single point (14 atoms, 80 k-points): 8 s on 16 vCPUs (Intel Xeon).", "r²SCAN+rVV10 relaxation in a fixed cell, 4 runs (14 atoms, 20 k-points, cell with vacuum): from 9 s (5 steps) to 14 s (8 steps) on 16 vCPUs (Intel Xeon), summing to 43 s.", "r²SCAN+rVV10 single point with band energies, 4 runs (14 atoms, cell with vacuum): from 8 s (16 k-points, bands at 28 k-points) to 18 s (20 k-points, bands at 56 k-points) on 16 vCPUs (Intel Xeon), summing to 55 s.", "HSE06 single point with band energies, 2 runs (14 atoms): 13 s (24 k-points, bands at 3 k-points) and 20 s (12 k-points, bands at 4 k-points, cell with vacuum) on 16 vCPUs (Intel Xeon).", "r²SCAN+rVV10+SOC single point with band energies, 2 runs (14 atoms, 12 k-points, cell with vacuum): 15 s (with a search for the band edges over many further k-points) and 24 s (bands at 15 k-points) on 16 vCPUs (Intel Xeon).", "Together these used 56 vCPU-minutes."]}}